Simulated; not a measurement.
{"formula": "Tl2Y2PaSe6", "space_group": "C2/m", "property": "Bader charges", "method": {"name": "r²SCAN+rVV10, with Bader's analysis of the density", "program": "our DFT code", "known_error": "In our tests on over 100 crystals, our DFT code's and VASP's mean charges of an element differed by 0.01 e in the median, and by about 0.3 e at most, in perchlorates, where our DFT code's match a calculation with all the electrons."}, "notes": ["A Bader charge is not an oxidation state: in a salt it's usually smaller, and in an alloy it also counts how the atoms share the space.", "Our own script averages the atoms' charges, and gives any maximum of the density on a bond between two like atoms of a non-metal or metalloid to those atoms.", "The values leave out spin–orbit coupling.", "The remaining notes are on the crystal's structure and ground state.", "Few compounds of Pa have been made, so a missing competing phase is likelier than usual.", "A partly filled 5f shell has several states in r²SCAN, and a calculation can end in one that is up to 0.1 eV per atom above the lowest, with another gap and another ranking of the magnetic orders.", "r²SCAN puts the filled 5f levels of protactinium too high and the empty ones too low, so the real gap may be much wider than r²SCAN's.", "With spin–orbit coupling a gap in r²SCAN+rVV10 is usually too narrow, so it needn't be nearer the real one than the gap without.", "r²SCAN+rVV10 can choose the wrong magnetic order, or give one to a crystal that really has none."], "caution": "The crystal's structure or ground state is in some doubt; see the notes after the results.", "values": {"mean_charges_e": {"Tl": 0.6, "Y": 1.95, "Pa": 2.09, "Se": -1.2}, "mean_basin_volumes_Å3": {"Tl": 32.2, "Y": 15.3, "Pa": 21.3, "Se": 36.5}}, "structure": {"cell": {"a": 7.17, "b": 12.44, "c": 8.064, "beta": 107.38}, "sites": [["Tl", "4g", 0, 0.167, 0], ["Y", "4h", 0, 0.3331, 0.5], ["Pa", "2c", 0, 0, 0.5], ["Se", "4i", 0.2635, 0, 0.2939], ["Se", "8j", 0.2347, 0.1662, 0.7055]], "relaxed_in": "r²SCAN+rVV10", "starting_structure": "a calculated one from the Alexandria database"}, "ground_state": {"method": "r²SCAN+rVV10", "program": "our DFT code", "energy_above_hull_meV_per_atom": 24, "magnetic_order": "ferromagnetic", "kind_of_order_is_decided_in_this_method": false}, "notes_on_the_results": {"notes": ["The basins leave out 2% of the cell, where the density is under 0.001 electrons per bohr³.", "The remaining notes are on the crystal's structure and ground state.", "The ground state's moments on protactinium are the spins alone, without the orbital moments that spin–orbit coupling brings. The real moments on protactinium, and their order, may be quite different, or they may vanish.", "The magnetic order is undecided, since the lowest states are too close to rank with confidence."]}, "run_times": {"this_property": ["Our DFT code, r²SCAN+rVV10 single point with Bader charges (11 atoms, 108 k-points, spin-polarised): 59 s on 16 vCPUs (Intel Xeon)."]}}